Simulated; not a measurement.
{"conductor": "Al3Li (L12)", "fault": "antiphase boundary on (1 1 0), with the vector 1/2[1 -1 0]", "series": ["Planar faults in Al3Li (L12)"], "method_of_the_energies": "Plane-wave PAW DFT in our DFT code, at 0 K, without vibrations or spin–orbit coupling. The periodic cell has 52 atoms, and two faults about 18 Å apart, which an inversion makes alike. r²SCAN relaxed its atoms (to 0.015 eV/Å, on a coarser mesh, and without the program's test for saddles) and its third vector. The energies are single points on a mesh of 540 k-points in the whole zone, in 2 layers along the normal, with a Gaussian smearing of 0.15 eV extrapolated to none, and with the search for lower electronic states on. Those in PBEsol and RPBE are on r²SCAN's structures, scaled evenly to each method's own bulk volume. The plane waves fade out smoothly around 450 eV in r²SCAN, 450 eV in PBEsol and 450 eV in RPBE. The fault's energy is the excess over the perfect crystal, on the same k-points in the plane, so that much of their error cancels.", "method_of_the_resistance": "Landauer transmission at zero bias between two semi-infinite perfect crystals, from plane-wave PAW DFT in our DFT code, in r²SCAN, PBEsol and LAK (the meta-GGA of Lebeda, Aschebrock and Kümmel), all on one structure. The junction's potential comes from a slab of 72 atoms, with about 15 Å or more of each crystal, k-points that span 38 Å or more, a Gaussian smearing of 0.1 eV and no search for lower electronic states. The program then solved that slab again with Fermi–Dirac occupations at 300 K, on k-points that it chose for an error of 2% in the resistance (432 inequivalent ones in r²SCAN, where the table of runs counts the first run's). Each crystal's potential comes from a bulk run of its own. The plane waves fade out smoothly around 300 eV in r²SCAN, 300 eV in PBEsol and 570 eV in LAK. The conductance per area, G, is averaged over the electrons' energies at 300 K, with the atoms at rest, and is summed over 2,489 inequivalent k-points in r²SCAN, which the program refined. With G₁ and G₂ the perfect crystals' ballistic conductances, the specific resistance is 1/G − (1/G₁ + 1/G₂)/2, a formula that takes the arriving electrons' directions to be randomised. 1 fΩ m² is 10⁻¹⁵ Ω m². The junction is one fault of the periodic cell, cut midway to the next on each side, and not relaxed again.", "structure_found_by": "The crystal above a plane was moved by the vector. r²SCAN relaxed that from a shaken start, in its smallest repeat. So it's the sharp fault, with no search for a wider or rebuilt one.", "tests": "For four faults in Cu, Ru and NiAl, a cell about 1.5 times as long, on finer meshes, changed the energy by under 1% and the resistance by under 3%. On 15 ordered grain boundaries in 11 conductors, 25 Å of each crystal in the slab changed the resistance by at most 0.5%. As a second code, SIESTA with TBtrans repeated 21 of our smaller general boundaries and faults in PBEsol, on the same structures and by the same formula. Of those, 9 had guests, and all were drawn at random. Our DFT code's whole resistance differed from SIESTA's by a median 0.9%, and by at most 19%.", "lab_check": "We found no usable measurement of the resistance of a boundary or fault in such a compound. On elemental metals' clean boundaries this method missed its lab check, as in earlier studies, since real polycrystals resisted up to several times as much. These energies haven't been compared with measurements.", "geometry": {"r²SCAN_lattice_constants_A": [4.001, 4.001, 4.001], "further_slide_as_it_relaxed_A": 0.0}, "energy_J_m2": {"r²SCAN": 0.14, "PBEsol": 0.129, "RPBE": 0.123}, "resistance": {"r²SCAN": {"specific_resistance_fOhm_m2": 0.191, "conductance_per_fOhm_m2": 0.7858, "perfect_crystal's_ballistic_conductance_per_fOhm_m2": 0.925, "percent_of_channels_reflected": 15.0, "program's_estimate_of_the_k_sum's_error_in_the_conductance_percent": 0.7}, "PBEsol": {"specific_resistance_fOhm_m2": 0.187, "conductance_per_fOhm_m2": 0.8047, "perfect_crystal's_ballistic_conductance_per_fOhm_m2": 0.947, "percent_of_channels_reflected": 15.1, "program's_estimate_of_the_k_sum's_error_in_the_conductance_percent": 1.1}, "LAK": {"specific_resistance_fOhm_m2": 0.194, "conductance_per_fOhm_m2": 0.77, "perfect_crystal's_ballistic_conductance_per_fOhm_m2": 0.905, "percent_of_channels_reflected": 14.9, "program's_estimate_of_the_k_sum's_error_in_the_conductance_percent": 0.9}}, "its_range_across_methods_as_percent_of_their_mean": 3.4, "resistivity_that_one_such_fault_across_a_line_every_10_nm_would_add_uOhm_cm": {"r²SCAN": 1.91, "PBEsol": 1.87, "LAK": 1.94}, "copper_by_the_same_methods": {"of": "the mean of six asymmetric high-angle grain boundaries", "specific_resistance_fOhm_m2": {"r²SCAN": 0.185, "PBEsol": 0.184, "LAK": 0.19}, "this_one's_over_that": {"r²SCAN": 1.0, "PBEsol": 1.0, "LAK": 1.0}}, "the_fault": {"about": "In r²SCAN, against the perfect crystal with as many atoms. An atom is disturbed if its dozen or so nearest neighbours lie, as a root mean square, over 0.28 Å from their places on either side, where one of the wrong element counts as missing.", "repeat's_area_A2": 22.6, "excess_volume_A3_per_A2": 0.04, "disturbed_atoms_per_nm2": 26.5, "thickness_of_their_layer_A": 3.0, "change_in_pairs_within_3.42_A_per_nm2": {"Li–Li": 4.4, "Li–Al": -8.8, "Al–Al": 4.4}, "shortest_distances_A": {"Li–Li": {"here": 2.95, "in_the_bulk": 4.0}, "Li–Al": {"here": 2.79, "in_the_bulk": 2.83}, "Al–Al": {"here": 2.81, "in_the_bulk": 2.83}}, "roomiest_hole's_distance_to_its_atoms_A": {"here": 2.0, "in_the_bulk": 2.0}}, "structure": {"repeat_in_the_plane_A": [[4.0009, 0.0, 0.0], [0.0, 5.6582, 0.0]], "lower_crystal": {"fills_the_heights_below_A": -0.707, "vectors_A": [[-4.0009, 0.0, 0.0], [0.0, -5.6582, 0.0], [0.0, 2.8291, 2.8291]], "atoms_A": [["Li", 0.0, 2.829, -2.829], ["Al", 0.0, 2.829, 0.0], ["Al", -2.0, 1.415, -1.415], ["Al", -2.0, 4.244, -1.415]]}, "atoms_between_A": [["Al", 0.0, 2.829, 0.0], ["Li", 0.0, 0.0, 0.0], ["Al", 2.001, 4.247, 1.414], ["Al", 2.001, 1.418, 1.415], ["Li", 0.001, 2.835, 2.82], ["Al", 0.002, 0.006, 2.825], ["Al", 2.003, 1.423, 4.237], ["Al", 2.002, 4.25, 4.237], ["Li", 0.004, 0.009, 5.647], ["Al", 0.004, 2.837, 5.658], ["Al", 2.007, 4.261, 7.068], ["Al", 2.005, 1.416, 7.069], ["Li", 0.007, 2.839, 8.445], ["Al", 0.007, 0.01, 8.5], ["Al", 2.01, 1.431, 9.921], ["Al", 2.01, 4.242, 9.922], ["Al", 0.012, 0.006, 11.342], ["Li", 0.011, 2.834, 11.398], ["Al", 2.013, 1.41, 12.773], ["Al", 2.015, 4.257, 12.773], ["Al", 0.014, 2.833, 14.184], ["Li", 0.014, 0.005, 14.194], ["Al", 2.015, 4.248, 15.604], ["Al", 2.016, 1.42, 15.604], ["Al", 0.016, 0.005, 17.016], ["Li", 0.016, 2.834, 17.017], ["Al", 2.017, 1.421, 18.426], ["Al", 2.017, 4.25, 18.426]], "upper_crystal": {"fills_the_heights_above_A": 19.134, "vectors_A": [[-4.0009, 0.0, 0.0], [0.0, -5.6582, 0.0], [0.0, 2.8291, 2.8291]], "atoms_A": [["Li", 4.018, 2.836, 17.012], ["Al", 4.018, 2.836, 19.841], ["Al", 2.017, 1.421, 18.426], ["Al", 2.017, 4.25, 18.426]]}}, "run_times": ["r²SCAN relaxation of the bulk, in our DFT code (4 atoms): 6 s on one H100.", "r²SCAN relaxation of the faulted cell, in our DFT code (52 atoms): 54 s on 16 vCPUs (AMD EPYC).", "r²SCAN single points of the grains' perfect crystals, in our DFT code, 2 runs (4 atoms): 5 to 157 s each on 16 vCPUs (AMD EPYC 9R45, Intel Xeon).", "r²SCAN single point of the bicrystal, in our DFT code (52 atoms): 577 s on 16 vCPUs (Intel Xeon 6975P-C).", "PBEsol relaxation of the bulk, in our DFT code (4 atoms): 7 s on one H100.", "PBEsol single point of the bicrystal, in our DFT code (52 atoms): 243 s on 16 vCPUs (Intel Xeon).", "PBEsol single points of the grains' perfect crystals, in our DFT code (4 atoms): 24 s on 16 vCPUs (AMD EPYC).", "RPBE relaxation of the bulk, in our DFT code (4 atoms): 7 s on one H100.", "RPBE single point of the bicrystal, in our DFT code (52 atoms): 158 s on 16 vCPUs (AMD EPYC).", "RPBE single points of the grains' perfect crystals, in our DFT code (4 atoms): 199 s on 16 vCPUs (Intel Xeon).", "r²SCAN transmission in our DFT code (72 atoms): 831 s on 32 vCPUs (Intel Xeon).", "PBEsol transmission in our DFT code (72 atoms): 396 s on 32 vCPUs (AMD EPYC).", "LAK transmission in our DFT code (72 atoms): 3,622 s on 32 vCPUs (AMD EPYC 9755)."]}